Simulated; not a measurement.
{"material": "YScO₃/K₀.₅Na₀.₅Ta₀.₂₅Nb₀.₇₅O₃ on SrTiO₃(001)", "family": "junctions of perovskite oxides", "design": {"substrate": "SrTiO3", "face": "001", "first": "YScO3", "second": "K0.5Na0.5Ta0.25Nb0.75O3"}, "junction": "YScO₃/K₀.₅Na₀.₅Ta₀.₂₅Nb₀.₇₅O₃ on SrTiO₃(001)", "structure": "perovskite", "substrate": "SrTiO₃", "face": "(001)", "method": {"program": "dft", "version": "0.2.0 for most permittivities and relaxations of superlattices", "settings": "PAW at 520 eV. Each layer is relaxed in r²SCAN as a strained bulk crystal. Its band edges are those of a dielectric-dependent hybrid, which is PBE0 with its share of exact exchange set once to the inverse of the layer's electronic permittivity in r²SCAN. r²SCAN adds the shifts from a finer k-mesh and from spin–orbit coupling. The potentials at the atoms of an r²SCAN superlattice line up the two layers, whose middles are held while the interfaces relax, and the barriers are the mean of its two interfaces'."}, "check_against_measurements": {"summary": "The barrier for holes was compared with five measured junctions (Schafranek et al., 2011; Treske et al., 2015; Baniecki et al., 2017; Kim et al., 2019; Hoffmann et al., 2026), which are too few for a verdict. Two of the five are photoemission values that their authors think 0.3 and 0.4 eV too small, and two more junctions were left out since laboratories disagree. Its mean error was 0.58 eV in a value, more than the measured values' mean size of 0.34 eV, and 0.43 eV in a change between two junctions, which beats predicting no change (0.73 eV) only through one of the five. Two barriers calculated as 1.1 eV were measured as 0.16 and 0.30 eV, and one calculated as −0.54 eV as 0.15 eV. HSE06, which hadn't been chosen beforehand, did better on the same five, with 0.37 eV in a value and 0.16 eV in a change. The barrier for electrons did worse than predicting no change, with a mean error of 1.2 eV on six junctions, whose values were derived from valence offsets and gaps, or from tunnelling fits that their authors call underestimates (Kim et al., 2017 and 2019; Cho et al., 2021). Alloys and the gaps are unchecked.", "properties": {"barrier for holes": {"bar": "missed, with too few cases, an error in a change of 0.43 eV, against a bar of 0.35 and 0.73 for predicting no change, and an error in a value of 0.58 eV, against a bar of 0.17", "least_change_taken_as_resolved": "0.75 eV"}}, "failed": {"barrier for electrons": "an error in a change of 0.83 eV, against a bar of 0.13 and 0.27 for predicting no change"}}, "warnings": "An alloy is one small ordered cell, the interfaces are undoped, and the atoms don't vibrate. Whether a layer could be grown, or would relax its strain, separate or take another structure, is untested. Each bulk layer keeps a centre of inversion, so a ferroelectric is calculated unpolarised. The superlattice's free planes can polarise. In five junctions with a titanate, barring their moves in the plane changed the r²SCAN line-up by up to 0.05 eV. Relaxed in the DFT code's r²SCAN, eleven alloys' lattice constants lay from 0.1% below to 0.8% above the interpolated ones, so an alloy's strains can be out by that much. Two B cations in equal amounts are in rock-salt order, whose gap may be far from a random alloy's. The layers share an AO plane at one interface and a BO₂ plane at the other, and the barriers are the mean of the two. Those planes leave no charge even where the cations' valences differ, so any electron gas is left out.", "definitions": "The barrier for electrons is the second layer's conduction edge less the first's, and that for holes is the first's valence edge less the second's. Of the four methods, the last is the result, and the only one that the check against measurements speaks of. The substrate only sets the lattice in the plane. Strain is positive under tension, against a lattice that in an alloy is interpolated linearly between calculated ones.", "barriers_from_the_first_layer_into_the_second_eV": {"r²SCAN": {"electrons": -2.962, "holes": 0.137}, "HSE06": {"electrons": -3.318, "holes": 0.107}, "dielectric-dependent hybrid": {"electrons": -3.408, "holes": -0.141}, "that hybrid with spin–orbit coupling": {"electrons": -3.427, "holes": -0.132}}, "calculated_alignment": "straddling (type I)", "layers": [{"material": "YScO₃", "is_an_ordered_model_of_an_alloy": false, "strains_along_the_cell_vectors_in_the_plane_percent": [-0.9, -0.9], "principal_strains_in_the_plane_percent": [-0.9, -0.9], "strain_along_the_growth_percent": 1.2, "mean_bonds_A": {"Sc–O": 2.094}, "mean_B_O_B_angles_degrees": {"in the plane": 141.0, "across the plane": 137.8}, "electronic_permittivity_r2scan": 4.34, "share_of_exact_exchange": 0.23, "orbitals_of_the_edges_r2scan": {"valence": {"O 2p": 0.965, "Y 4p": 0.006, "Y 4d": 0.026}, "conduction": {"O 2p": 0.058, "Sc 3d": 0.841, "Y 4d": 0.101}}, "gap_eV": {"r²SCAN": 5.015, "HSE06": 6.294, "dielectric-dependent hybrid": 6.843, "that hybrid with spin–orbit coupling": 6.835}, "structure_before_relaxing_A": {"symbols": ["O", "O", "O", "O", "O", "O", "O", "O", "O", "O", "O", "O", "Sc", "Sc", "Sc", "Sc", "Y", "Y", "Y", "Y"], "cell": [[5.524, 0.0, 0.0], [0.0, 5.524, 0.0], [0.0, 0.0, 7.925734]], "positions": [[1.2429, 1.5191, -0.198139], [4.0049, 1.2429, 0.198139], [1.5191, 4.2811, -0.198139], [4.2811, 4.0049, 0.198139], [0.276206, 0.0, 1.981434], [2.485794, 2.762, 1.981434], [1.2429, 1.5191, 4.161006], [4.0049, 1.2429, 3.764728], [1.5191, 4.2811, 4.161006], [4.2811, 4.0049, 3.764728], [-0.276206, 0.0, 5.944301], [3.038206, 2.762, 5.944301], [0.0, 0.0, 0.0], [2.762, 2.762, 0.0], [0.0, 0.0, 3.962867], [2.762, 2.762, 3.962867], [2.762, 0.0, 1.981434], [0.0, 2.762, 1.981434], [2.762, 0.0, 5.944301], [0.0, 2.762, 5.944301]]}, "structure_after_relaxing_A": {"symbols": ["O", "O", "O", "O", "O", "O", "O", "O", "O", "O", "O", "O", "Sc", "Sc", "Sc", "Sc", "Y", "Y", "Y", "Y"], "cell": [[5.524, 0.0, 0.0], [0.0, 5.524, 0.0], [0.0, 0.0, 7.977825]], "positions": [[1.083969, 1.679674, 7.428888], [3.845969, 1.082326, 0.548937], [1.678031, 4.441674, 7.428888], [4.440031, 3.844326, 0.548937], [0.709903, 0.29932, 1.994456], [2.052097, 3.06132, 1.994456], [1.083969, 1.679674, 4.537849], [3.845969, 1.082326, 3.439976], [1.678031, 4.441674, 4.537849], [4.440031, 3.844326, 3.439976], [4.814097, -0.29932, 5.983369], [3.471903, 2.46268, 5.983369], [-0.0, 0.0, 0.0], [2.762, 2.762, 0.0], [0.0, -0.0, 3.988913], [2.762, 2.762, 3.988913], [2.865009, -0.308366, 1.994456], [-0.103009, 2.453634, 1.994456], [2.658991, 0.308366, 5.983369], [0.103009, 3.070366, 5.983369]]}}, {"material": "K₀.₅Na₀.₅Ta₀.₂₅Nb₀.₇₅O₃", "is_an_ordered_model_of_an_alloy": true, "strains_along_the_cell_vectors_in_the_plane_percent": [-0.83, -0.83], "principal_strains_in_the_plane_percent": [-0.83, -0.83], "strain_along_the_growth_percent": 1.45, "mean_bonds_A": {"Ta–O": 1.975, "Nb–O": 1.976}, "mean_B_O_B_angles_degrees": {"in the plane": 167.3, "across the plane": 179.9}, "electronic_permittivity_r2scan": 5.36, "share_of_exact_exchange": 0.187, "orbitals_of_the_edges_r2scan": {"valence": {"O 2p": 0.999}, "conduction": {"Ta 5d": 0.007, "Nb 4d": 0.992}}, "gap_eV": {"r²SCAN": 2.189, "HSE06": 3.083, "dielectric-dependent hybrid": 3.294, "that hybrid with spin–orbit coupling": 3.276}, "structure_before_relaxing_A": {"symbols": ["O", "O", "O", "O", "O", "O", "O", "O", "O", "O", "O", "O", "Ta", "Nb", "Nb", "Nb", "K", "Na", "K", "Na"], "cell": [[5.524, 0.0, 0.0], [0.0, 5.524, 0.0], [0.0, 0.0, 7.917296]], "positions": [[1.2429, 1.5191, -0.197912], [4.0049, 1.2429, 0.197912], [1.5191, 4.2811, -0.197912], [4.2811, 4.0049, 0.197912], [0.276229, 0.0, 1.979324], [2.485771, 2.762, 1.979324], [1.5191, 1.2429, 4.15656], [4.2811, 1.5191, 3.760737], [1.2429, 4.0049, 4.15656], [4.0049, 4.2811, 3.760737], [-0.276229, 0.0, 5.937972], [3.038229, 2.762, 5.937972], [0.0, 0.0, 0.0], [2.762, 2.762, 0.0], [0.0, 0.0, 3.958648], [2.762, 2.762, 3.958648], [2.762, 0.0, 1.979324], [0.0, 2.762, 1.979324], [2.762, 0.0, 5.937972], [0.0, 2.762, 5.937972]]}, "structure_after_relaxing_A": {"symbols": ["O", "O", "O", "O", "O", "O", "O", "O", "O", "O", "O", "O", "Ta", "Nb", "Nb", "Nb", "K", "Na", "K", "Na"], "cell": [[5.524, 0.0, 0.0], [0.0, 5.524, 0.0], [2.6e-05, 1.4e-05, 7.991852]], "positions": [[1.215257, 1.546112, 7.991137], [4.00552, 1.244045, 0.000669], [1.518506, 4.279969, 7.991183], [4.308769, 3.977902, 0.000715], [0.000812, -0.000123, 1.995232], [2.760802, 2.762104, 1.999191], [1.521153, 1.239941, 3.99646], [4.313756, 1.550779, 3.995013], [1.210269, 3.973235, 3.996839], [4.002872, 4.284073, 3.995392], [5.523214, 0.000137, 5.99662], [2.763224, 2.76191, 5.992661], [-0.0, 0.0, -0.0], [2.762, 2.762, -0.0], [1.3e-05, 7e-06, 3.995926], [2.762013, 2.762007, 3.995926], [2.762043, 8e-06, 1.999638], [0.000379, 2.762048, 2.001697], [2.761982, 6e-06, 5.992214], [-0.000353, 2.761966, 5.990155]]}}], "superlattice": {"thicknesses_A": {"K₀.₅Na₀.₅Ta₀.₂₅Nb₀.₇₅O₃": 22.0, "YScO₃": 25.9}, "atoms_held": [1, 3, 6, 8, 11, 14, 17, 20, 23, 26, 29, 31, 34, 36, 39, 42, 45, 48, 51, 53, 56, 59, 63, 66, 70, 73, 76, 79, 82, 85, 89, 92, 95, 98, 102, 105, 108, 111, 115, 118], "structure_before_relaxing_A": {"symbols": ["O", "O", "O", "O", "O", "O", "O", "O", "O", "O", "O", "O", "O", "O", "O", "O", "O", "O", "O", "O", "O", "O", "O", "O", "O", "O", "O", "O", "O", "O", "O", "O", "O", "Ta", "Ta", "Ta", "Nb", "Nb", "Nb", "Nb", "Nb", "Nb", "Nb", "Nb", "K", "K", "K", "Na", "Na", "Na", "K", "K", "Na", "Na", "Na", "O", "O", "O", "O", "O", "O", "O", "O", "O", "O", "O", "O", "O", "O", "O", "O", "O", "O", "O", "O", "O", "O", "O", "O", "O", "O", "O", "O", "O", "O", "O", "O", "O", "O", "O", "O", "O", "O", "O", "Sc", "Sc", "Sc", "Sc", "Sc", "Sc", "Sc", "Sc", "Sc", "Sc", "Sc", "Sc", "Sc", "Y", "Y", "Y", "Y", "Y", "Y", "Y", "Y", "Y", "Y", "Y", "Y", "Y"], "cell": [[5.524, 0.0, 0.0], [0.0, 5.524, 0.0], [7.1e-05, 3.8e-05, 47.905524]], "positions": [[1.215303, 1.546136, 47.904809], [1.215257, 1.546112, 7.991137], [1.215283, 1.546126, 15.982989], [4.005546, 1.244059, 7.992521], [4.005572, 1.244073, 15.984373], [1.518552, 4.279993, 47.904855], [1.518506, 4.279969, 7.991183], [1.518532, 4.279983, 15.983035], [4.308795, 3.977916, 7.992567], [4.308821, 3.97793, 15.984419], [0.000812, 5.523877, 1.995232], [0.000838, 5.523891, 9.987084], [0.000864, 5.523905, 17.978936], [2.760802, 2.762104, 1.999191], [2.760828, 2.762118, 9.991043], [2.760854, 2.762132, 17.982895], [1.521153, 1.239941, 3.99646], [1.521179, 1.239955, 11.988312], [1.521205, 1.239969, 19.980164], [4.313756, 1.550779, 3.995013], [4.313782, 1.550793, 11.986865], [4.313808, 1.550807, 19.978717], [1.210269, 3.973235, 3.996839], [1.210295, 3.973249, 11.988691], [1.210321, 3.973263, 19.980543], [4.002872, 4.284073, 3.995392], [4.002898, 4.284087, 11.987244], [4.002924, 4.284101, 19.979096], [5.523214, 0.000137, 5.99662], [5.52324, 0.000151, 13.988472], [2.763224, 2.76191, 5.992661], [2.76325, 2.761924, 13.984513], [2.763276, 2.761938, 21.976365], [0.0, 0.0, -0.0], [2.6e-05, 1.4e-05, 7.991852], [5.2e-05, 2.8e-05, 15.983704], [2.762026, 2.762014, 7.991852], [2.762052, 2.762028, 15.983704], [1.3e-05, 7e-06, 3.995926], [3.9e-05, 2.1e-05, 11.987778], [6.5e-05, 3.5e-05, 19.97963], [2.762013, 2.762007, 3.995926], [2.762039, 2.762021, 11.987778], [2.762065, 2.762035, 19.97963], [2.762043, 8e-06, 1.999638], [2.762069, 2.2e-05, 9.99149], [2.762095, 3.6e-05, 17.983342], [0.000379, 2.762048, 2.001697], [0.000405, 2.762062, 9.993549], [0.000431, 2.762076, 17.985401], [2.761982, 6e-06, 5.992214], [2.762008, 2e-05, 13.984066], [5.523647, 2.761966, 5.990155], [5.523673, 2.76198, 13.982007], [5.523699, 2.761994, 21.973859], [1.08404, 1.679712, 23.423112], [1.08404, 1.679712, 31.400937], [1.08404, 1.679712, 39.378762], [3.84604, 1.082364, 24.520986], [3.84604, 1.082364, 32.498811], [3.84604, 1.082364, 40.476636], [3.845969, 1.082326, 0.548937], [1.678102, 4.441712, 23.423112], [1.678102, 4.441712, 31.400937], [1.678102, 4.441712, 39.378762], [4.440102, 3.844364, 24.520986], [4.440102, 3.844364, 32.498811], [4.440102, 3.844364, 40.476636], [4.440031, 3.844326, 0.548937], [0.709974, 0.299358, 25.966505], [0.709974, 0.299358, 33.94433], [0.709974, 0.299358, 41.922155], [2.052168, 3.061358, 25.966505], [2.052168, 3.061358, 33.94433], [2.052168, 3.061358, 41.922155], [1.08404, 1.679712, 28.509898], [1.08404, 1.679712, 36.487723], [1.08404, 1.679712, 44.465548], [3.84604, 1.082364, 27.412025], [3.84604, 1.082364, 35.38985], [3.84604, 1.082364, 43.367675], [1.678102, 4.441712, 28.509898], [1.678102, 4.441712, 36.487723], [1.678102, 4.441712, 44.465548], [4.440102, 3.844364, 27.412025], [4.440102, 3.844364, 35.38985], [4.440102, 3.844364, 43.367675], [4.814168, 5.224718, 21.977593], [4.814169, 5.224718, 29.955418], [4.814169, 5.224719, 37.933243], [4.814168, 5.224718, 45.911068], [3.471974, 2.462719, 29.955418], [3.471974, 2.462719, 37.933243], [3.471974, 2.462719, 45.911068], [7.2e-05, 3.9e-05, 23.972049], [7.2e-05, 3.9e-05, 31.949874], [7.2e-05, 3.9e-05, 39.927699], [2.762072, 2.762038, 23.972049], [2.762072, 2.762038, 31.949874], [2.762071, 2.762038, 39.927699], [2.762, 2.762, -0.0], [7.2e-05, 3.9e-05, 27.960962], [7.2e-05, 3.9e-05, 35.938787], [7.2e-05, 3.9e-05, 43.916612], [2.762071, 2.762038, 27.960962], [2.762072, 2.762038, 35.938787], [2.762072, 2.762038, 43.916612], [2.86508, 5.215673, 25.966505], [2.86508, 5.215673, 33.94433], [2.86508, 5.215672, 41.922155], [5.421063, 2.453672, 25.966505], [5.421063, 2.453672, 33.94433], [5.421063, 2.453672, 41.922155], [2.659062, 0.308404, 21.977593], [2.659062, 0.308404, 29.955418], [2.659062, 0.308404, 37.933243], [2.659062, 0.308404, 45.911068], [0.103081, 3.070404, 29.955418], [0.103081, 3.070404, 37.933243], [0.103081, 3.070404, 45.911068]]}, "structure_after_relaxing_A": {"symbols": ["O", "O", "O", "O", "O", "O", "O", "O", "O", "O", "O", "O", "O", "O", "O", "O", "O", "O", "O", "O", "O", "O", "O", "O", "O", "O", "O", "O", "O", "O", "O", "O", "O", "Ta", "Ta", "Ta", "Nb", "Nb", "Nb", "Nb", "Nb", "Nb", "Nb", "Nb", "K", "K", "K", "Na", "Na", "Na", "K", "K", "Na", "Na", "Na", "O", "O", "O", "O", "O", "O", "O", "O", "O", "O", "O", "O", "O", "O", "O", "O", "O", "O", "O", "O", "O", "O", "O", "O", "O", "O", "O", "O", "O", "O", "O", "O", "O", "O", "O", "O", "O", "O", "O", "Sc", "Sc", "Sc", "Sc", "Sc", "Sc", "Sc", "Sc", "Sc", "Sc", "Sc", "Sc", "Sc", "Y", "Y", "Y", "Y", "Y", "Y", "Y", "Y", "Y", "Y", "Y", "Y", "Y"], "cell": [[5.524, 0.0, 0.0], [0.0, 5.524, 0.0], [7.1e-05, 3.8e-05, 47.905524]], "positions": [[1.137346, 1.492894, 47.385499], [1.215257, 1.546112, 7.991137], [1.238749, 1.506014, 15.965214], [4.005546, 1.244059, 7.992521], [4.027674, 1.259542, 16.024502], [1.613602, 4.375189, 47.3622], [1.518506, 4.279969, 7.991183], [1.493761, 4.249021, 15.927413], [4.308795, 3.977916, 7.992567], [4.28641, 3.982442, 16.017282], [0.147244, 5.611266, 1.946498], [0.000838, 5.523891, 9.987084], [0.098005, 5.402182, 17.984721], [2.538341, 2.759007, 2.054594], [2.760828, 2.762118, 9.991043], [2.599547, 2.758366, 17.990819], [1.463828, 1.255058, 4.076009], [1.521179, 1.239955, 11.988312], [1.676135, 1.066612, 20.25426], [4.255314, 1.504283, 3.929609], [4.313782, 1.550793, 11.986865], [4.461667, 1.649548, 19.692601], [1.170635, 3.976602, 4.058683], [1.210295, 3.973249, 11.988691], [1.160841, 3.891443, 20.187802], [3.999077, 4.275186, 3.93603], [4.002898, 4.284087, 11.987244], [3.863423, 4.418945, 19.896192], [5.482377, 0.011969, 5.998803], [5.52324, 0.000151, 13.988472], [2.769015, 2.768622, 6.005866], [2.76325, 2.761924, 13.984513], [3.219692, 2.610306, 21.850904], [-0.055495, -0.031554, 0.030932], [2.6e-05, 1.4e-05, 7.991852], [-0.005264, 0.035877, 15.987175], [2.762026, 2.762014, 7.991852], [2.750626, 2.80474, 15.987927], [0.064127, -0.015651, 4.042348], [3.9e-05, 2.1e-05, 11.987778], [-0.017253, 0.140496, 19.986233], [2.81668, 2.760158, 3.94765], [2.762039, 2.762021, 11.987778], [2.760628, 2.912358, 19.994801], [2.756569, -0.028098, 2.042598], [2.762069, 2.2e-05, 9.99149], [2.750435, 0.070453, 17.94112], [0.086702, 2.709346, 2.142483], [0.000405, 2.762062, 9.993549], [0.035063, 2.907007, 17.910536], [2.777394, -0.005584, 5.996756], [2.762008, 2e-05, 13.984066], [5.580194, 2.744217, 6.025469], [5.523673, 2.76198, 13.982007], [5.514555, 2.966131, 22.050716], [1.210701, 1.650079, 23.443229], [1.08404, 1.679712, 31.400937], [1.087784, 1.677445, 39.376378], [3.905712, 1.109857, 24.332815], [3.84604, 1.082364, 32.498811], [3.859146, 1.08822, 40.488101], [3.849547, 0.941684, 0.028341], [1.880161, 4.582999, 23.561785], [1.678102, 4.441712, 31.400937], [1.677994, 4.43764, 39.372296], [4.467619, 3.902293, 24.508307], [4.440102, 3.844364, 32.498811], [4.440121, 3.848401, 40.47674], [4.658395, 3.717125, 0.192575], [0.740079, 0.323178, 25.955364], [0.709974, 0.299358, 33.94433], [0.730411, 0.298875, 41.91443], [2.071585, 3.086828, 25.955598], [2.052168, 3.061358, 33.94433], [2.049992, 3.0582, 41.910606], [1.124227, 1.675851, 28.51594], [1.08404, 1.679712, 36.487723], [1.101165, 1.658141, 44.485603], [3.894721, 1.132069, 27.310767], [3.84604, 1.082364, 35.38985], [3.864881, 1.066377, 43.388198], [1.673695, 4.435556, 28.523477], [1.678102, 4.441712, 36.487723], [1.711463, 4.439948, 44.446475], [4.455859, 3.872927, 27.382604], [4.440102, 3.844364, 35.38985], [4.452996, 3.837348, 43.360459], [5.060928, 5.502447, 21.872978], [4.814222, 5.235762, 29.942379], [4.814169, 5.224719, 37.933243], [4.920693, 5.224737, 45.902641], [3.48828, 2.463271, 29.943438], [3.471974, 2.462719, 37.933243], [3.427859, 2.516194, 45.864788], [0.131252, 0.002706, 23.969825], [7.2e-05, 3.9e-05, 31.949874], [0.006744, -0.001382, 39.921616], [2.73543, 2.810604, 23.984547], [2.762072, 2.762038, 31.949874], [2.7631, 2.761822, 39.923875], [2.857392, 2.781746, 0.000682], [0.019017, 0.020377, 27.938051], [7.2e-05, 3.9e-05, 35.938787], [0.047611, -0.022181, 43.888767], [2.78615, 2.783544, 27.944142], [2.762072, 2.762038, 35.938787], [2.756451, 2.755705, 43.898656], [2.919989, 5.246132, 25.866873], [2.86508, 5.215673, 33.94433], [2.887483, 5.208561, 41.929775], [5.435037, 2.483867, 25.918619], [5.421063, 2.453672, 33.94433], [5.419487, 2.447245, 41.912247], [2.818899, 0.37388, 22.162724], [2.652969, 0.313196, 29.955829], [2.659062, 0.308404, 37.933243], [2.703116, 0.312362, 45.903722], [0.121252, 3.080231, 29.938359], [0.103081, 3.070404, 37.933243], [0.09061, 3.022646, 45.945663]]}}, "run_times": ["r²SCAN relaxation of a strained layer in the DFT code, 4 runs (20 atoms): 73 to 98 s each on 16 vCPUs (Intel Xeon).", "r²SCAN bands and permittivity of a strained layer in the DFT code, 2 runs (20 atoms): 51 to 160 s each on 16 vCPUs (AMD EPYC, Intel Xeon).", "r²SCAN, HSE06, dielectric-dependent hybrid and spin–orbit levels of a strained layer in the DFT code, 2 runs (20 atoms): 94 to 118 s each on 16 vCPUs (AMD EPYC).", "r²SCAN relaxation of the superlattice (120 atoms): 313 s on 16 vCPUs (Intel Xeon)."]}